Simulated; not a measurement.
{"material": "amorphous SiO₂/largely crystalline HfO₂ with an oxide layer of 50% Gd and 50% Tm", "family": "dipole layers between amorphous silica and largely crystalline hafnia", "design": {"dopant": "Tm", "codopant": "Gd", "share": 50}, "added_cations_1e14_per_cm2": {"Gd": 3.63, "Tm": 3.63}, "method": "Learned potentials made this structure. NEP89 quenched the two films, and PET-MAD relaxed them, and then, with every mass set to 25 u, melted the middle of the stack at 5000 K, held it at 3200 K for 4.5 ps, cooled it to 1400 K in 9 ps and then to 100 K, and relaxed it. r²SCAN in VASP at 420 eV (PAW, Γ point, dipole correction) then relaxed it for up to 12 steps, towards 0.12 eV/Å. Atoms tagged 0 stayed where the potentials put them, and those tagged 2 moved as one body. A threshold shift is the vacuum step of a blank, which is the same stack with a layer of HfO₂, less this stack's. The learned potential is poor for open 4f shells, so it melted Y in place of Gd, and only the DFT relaxation tells the two apart. There Gd is trivalent, with its 4f electrons held in the core, so their levels are left out of the gap. The learned potential is poor for open 4f shells, so it melted Lu in place of Tm, and only the DFT relaxation tells the two apart. There Tm is trivalent, with its 4f electrons held in the core, so their levels are left out of the gap. Our DFT code has no PAW file of Eu, Gd or Yb with 4f in the core, so VASP calculated these cells. The undoped ones are our DFT code's.", "check_against_measurements": "This method missed its check: for six elements, differences between mean shifts were 0.32 V off, where 0.25 was allowed and predicting no change gives 0.44. That supports a large change's direction, and not its size. The other quantities are unchecked. Measured with Gd alone, in other stacks: about −0.35 V from a cap of unknown dose, though +0.11 V without the gate's silicon overlayer (Caraveo-Frescas et al., Applied Physics Letters, 2012). No measured shift was compared for Tm.", "limits": "There is no silicon channel, gate metal or fixed charge, and the layer was put at the interface by hand. The potentials have no explicit long-range electrostatics. PET-MAD's energies favour large dipoles more than r²SCAN's do, so it probably exaggerates differences between layers. The slab's free faces can set its gap. The melt's height is fixed by an assumed volume for each oxide, which the added thickness mostly repeats.", "note": "This is one small glass. Its step scatters from glass to glass by 0.6 to 1.2 V, depending on the layer, so only the mean of many is a prediction. A state's shares are of its weight inside VASP's PAW spheres, and another division would give other shares.", "caution": "Some of these results are doubtful; see the notes after them.", "zero_of_the_shifts": "The blank only adds HfO₂ to HfO₂, which should shift nothing, yet its vacuum step lies 0.26 ± 0.05 V from that of the stack with no layer, for an unknown cause. So the zero of these shifts is unsure by about that much, and those from the blank were mostly more negative than the measured ones.", "threshold_shift_of_all_cells_V": {"mean": -0.281, "standard_error": 0.082, "cells": 128, "mean_from_the_stack_with_no_layer": -0.016}, "r2SCAN": {"vacuum_step_hafnia_less_silica_eV": 0.301, "slab_gap_eV": 3.946, "highest_filled_state_shares": {"O": 0.95, "Si": 0.0, "Hf": 0.05, "Tm": 0.0, "Gd": 0.0}, "lowest_empty_state_shares": {"O": 0.51, "Si": 0.31, "Hf": 0.03, "Tm": 0.04, "Gd": 0.12}, "threshold_shift_V": -1.639, "largest_force_left_eV_per_angstrom": 0.652, "dopants": {"Gd": {"effective_coordination_number": 5.59, "oxygen_bond_angstrom": 2.299, "share_of_its_oxygens_on_Si": 0.45, "share_of_its_oxygens_on_Hf": 0.5}, "Tm": {"effective_coordination_number": 5.32, "oxygen_bond_angstrom": 2.208, "share_of_its_oxygens_on_Si": 0.47, "share_of_its_oxygens_on_Hf": 0.58}}, "Si_O_Si_bridges": 42, "oxygens_on_one_Si": 12, "O_O_bonds": 0}, "structure_from_the_learned_potentials": {"cell_angstrom": [10.5, 10.5, 30.0], "elements": "O Si O O O O Si O O O Si O O O Si O O Si O Si O Si O O O Si O Si Si O Si Si O O O O Si O O O O O Si O O O O O Si Si Si Si O O O O O O O O Si O O Si Si Si O O Si O Si O Hf O O O Hf Hf Hf O O O Hf Hf O O O Hf Hf O O Hf O O O O Hf O O Hf Hf Hf O O O O O O Hf O Hf O O O O O Hf O Hf Hf O Hf O Hf O O O O O O Hf O Hf O O O O O Hf Hf O O O O O O O O O Tm Gd Gd O Tm O O O O O Tm O Gd Gd Tm", "tags": "10101111011001011011101010001011110111000010000100101010010000010110110022222221112212211212111112211222112221112121212121212121221122121211121111111111111111111111", "positions_angstrom": [[7.828, 5.248, 14.767], [9.276, 6.598, 9.184], [10.219, 7.42, 13.257], [2.996, 5.014, 5.467], [6.788, 2.497, 11.317], [9.005, 9.845, 10.449], [7.993, 3.394, 11.809], [0.858, 9.425, 11.394], [1.563, 6.036, 7.198], [9.189, 6.425, 10.799], [2.151, 9.623, 12.461], [9.256, 2.443, 7.751], [2.486, 1.594, 9.191], [7.669, 8.631, 12.787], [8.118, 1.306, 7.64], [0.323, 1.47, 10.795], [2.68, 8.101, 12.48], [5.619, 5.34, 8.738], [4.825, 1.406, 10.266], [3.431, 0.632, 10.167], [9.16, 3.325, 15.795], [3.418, 9.474, 7.721], [1.794, 2.584, 13.522], [8.483, 7.932, 8.665], [8.481, 3.017, 13.286], [4.455, 5.193, 6.17], [5.246, 6.572, 5.807], [1.819, 4.564, 6.534], [7.966, 3.63, 14.718], [4.248, 5.209, 7.827], [5.017, 3.61, 14.581], [0.187, 3.066, 10.51], [0.074, 4.615, 13.972], [9.107, 3.36, 10.67], [0.328, 7.123, 9.13], [9.242, 0.159, 12.638], [10.218, 0.065, 11.266], [0.913, 4.086, 11.52], [0.644, 3.569, 9.038], [4.739, 2.2, 7.884], [10.146, 8.079, 6.756], [4.772, 8.794, 7.145], [5.668, 5.089, 11.94], [6.522, 4.073, 8.218], [7.016, 1.912, 6.606], [3.622, 9.763, 9.323], [6.17, 6.789, 8.265], [6.643, 10.448, 11.283], [5.922, 2.996, 7.128], [5.887, 7.631, 6.892], [6.4, 1.267, 10.379], [8.675, 8.676, 7.24], [4.73, 5.05, 15.269], [8.685, 10.321, 7.288], [3.006, 0.264, 11.673], [0.257, 4.085, 6.431], [2.465, 3.141, 7.055], [5.295, 5.156, 10.335], [2.119, 8.528, 7.574], [7.323, 1.287, 9.055], [10.026, 3.853, 7.884], [3.101, 0.407, 6.988], [5.366, 3.873, 5.868], [8.004, 9.787, 11.78], [0.922, 7.451, 7.637], [10.486, 4.33, 15.585], [5.57, 6.498, 12.678], [9.201, 5.213, 8.285], [1.39, 4.048, 13.123], [4.998, 3.924, 12.922], [3.167, 1.871, 7.736], [7.318, 8.254, 6.402], [9.75, 2.556, 23.004], [8.395, 9.56, 24.464], [3.144, 6.056, 24.474], [8.394, 6.055, 24.466], [9.762, 6.055, 22.997], [7.093, 4.303, 24.103], [9.762, 9.557, 22.995], [9.248, 6.01, 20.882], [7.439, 2.351, 19.505], [9.509, 9.495, 20.892], [1.848, 7.805, 24.104], [7.099, 7.806, 24.095], [1.562, 6.617, 20.067], [8.336, 0.82, 22.514], [5.945, 2.558, 24.532], [0.543, 2.688, 18.916], [8.475, 7.806, 20.343], [3.086, 4.298, 22.523], [10.015, 0.863, 18.87], [1.84, 0.808, 24.111], [1.791, 4.457, 18.373], [6.286, 7.256, 17.291], [3.968, 7.791, 18.608], [0.003, 10.48, 16.069], [6.311, 0.985, 18.411], [0.692, 2.556, 24.533], [5.615, 4.304, 22.719], [5.557, 6.366, 18.99], [3.112, 8.15, 16.857], [4.51, 6.056, 23.001], [0.366, 4.303, 22.721], [5.954, 6.061, 24.524], [4.422, 0.908, 18.723], [9.809, 4.362, 18.848], [3.099, 7.808, 22.52], [5.614, 0.81, 22.719], [4.498, 2.557, 23.01], [1.868, 2.377, 20.279], [3.324, 0.846, 20.356], [4.236, 9.582, 20.958], [5.956, 9.554, 24.525], [4.283, 6.192, 20.75], [5.625, 7.808, 22.707], [9.637, 2.624, 20.837], [7.093, 0.809, 24.103], [6.626, 0.213, 16.674], [4.51, 9.558, 23.003], [0.914, 10.166, 17.834], [3.136, 2.559, 24.492], [2.974, 8.033, 20.389], [8.337, 4.297, 22.515], [8.354, 4.215, 20.2], [0.703, 6.06, 24.528], [1.996, 9.762, 19.672], [3.144, 9.559, 24.475], [4.38, 2.54, 20.924], [0.366, 0.81, 22.72], [3.085, 0.82, 22.525], [3.175, 4.454, 16.699], [7.268, 10.173, 19.504], [1.841, 4.303, 24.11], [8.386, 2.558, 24.483], [1.599, 1.617, 17.596], [0.377, 7.807, 22.711], [4.381, 4.724, 18.286], [8.35, 7.808, 22.51], [8.673, 0.798, 20.376], [0.486, 6.216, 18.453], [6.615, 7.49, 20.199], [0.702, 9.553, 24.527], [2.605, 10.029, 16.613], [9.212, 7.258, 18.499], [7.193, 5.146, 18.825], [10.249, 5.659, 16.471], [2.295, 5.408, 13.01], [7.318, 4.869, 11.94], [6.49, 2.999, 14.975], [6.4, 8.834, 15.931], [3.177, 4.28, 20.241], [9.88, 9.246, 14.483], [1.353, 3.58, 15.965], [8.227, 6.644, 13.116], [2.668, 6.29, 16.102], [8.242, 7.93, 15.357], [4.432, 8.336, 15.294], [1.179, 8.027, 17.618], [3.875, 2.753, 15.392], [8.12, 6.251, 16.853], [1.549, 10.142, 13.846], [0.892, 6.813, 11.677], [3.812, 6.711, 13.97], [1.943, 1.365, 15.362]]}, "structure_after_r2SCAN": {"cell_angstrom": [10.5, 10.5, 30.0], "elements": "O Si O O O O Si O O O Si O O O Si O O Si O Si O Si O O O Si O Si Si O Si Si O O O O Si O O O O O Si O O O O O Si Si Si Si O O O O O O O O Si O O Si Si Si O O Si O Si O Hf O O O Hf Hf Hf O O O Hf Hf O O O Hf Hf O O Hf O O O O Hf O O Hf Hf Hf O O O O O O Hf O Hf O O O O O Hf O Hf Hf O Hf O Hf O O O O O O Hf O Hf O O O O O Hf Hf O O O O O O O O O Tm Gd Gd O Tm O O O O O Tm O Gd Gd Tm", "tags": "10101111011001011011101010001011110111000010000100101010010000010110110022222221112212211212111112211222112221112121212121212121221122121211121111111111111111111111", "positions_angstrom": [[7.85, 5.486, 14.679], [9.276, 6.598, 9.184], [10.34, 7.662, 13.128], [2.996, 5.014, 5.467], [6.795, 2.754, 11.175], [9.043, 9.984, 10.494], [8.004, 3.545, 11.827], [0.959, 9.584, 11.319], [1.563, 6.036, 7.198], [9.194, 6.492, 10.79], [2.253, 9.718, 12.384], [9.256, 2.443, 7.751], [2.486, 1.594, 9.191], [7.524, 8.697, 12.655], [8.118, 1.306, 7.64], [0.362, 1.595, 10.899], [2.796, 8.216, 12.243], [5.619, 5.34, 8.738], [4.882, 1.428, 10.212], [3.485, 0.665, 10.147], [9.312, 3.726, 15.728], [3.418, 9.474, 7.721], [1.778, 2.781, 13.291], [8.483, 7.932, 8.665], [8.356, 3.116, 13.335], [4.455, 5.193, 6.17], [5.246, 6.572, 5.807], [1.819, 4.564, 6.534], [8.001, 3.871, 14.746], [4.248, 5.209, 7.827], [5.111, 3.932, 14.612], [0.26, 3.178, 10.556], [-0.018, 4.88, 13.639], [9.195, 3.481, 10.779], [0.328, 7.123, 9.13], [9.352, 0.143, 12.737], [10.271, 0.169, 11.333], [1.072, 4.314, 11.363], [0.644, 3.569, 9.038], [4.739, 2.2, 7.884], [10.146, 8.079, 6.756], [4.772, 8.794, 7.145], [5.743, 5.226, 11.909], [6.522, 4.073, 8.218], [7.016, 1.912, 6.606], [3.622, 9.763, 9.323], [6.17, 6.789, 8.265], [6.766, 10.744, 11.452], [5.922, 2.996, 7.128], [5.887, 7.631, 6.892], [6.45, 1.412, 10.405], [8.675, 8.676, 7.24], [4.83, 5.428, 15.18], [8.685, 10.321, 7.288], [3.117, 0.389, 11.675], [0.257, 4.085, 6.431], [2.465, 3.141, 7.055], [5.304, 5.189, 10.318], [2.119, 8.528, 7.574], [7.323, 1.287, 9.055], [10.026, 3.853, 7.884], [3.101, 0.407, 6.988], [5.366, 3.873, 5.868], [8.063, 9.917, 11.852], [0.922, 7.451, 7.637], [10.514, 4.817, 15.299], [5.596, 6.673, 12.526], [9.201, 5.213, 8.285], [1.435, 4.284, 12.996], [5.152, 4.08, 12.952], [3.167, 1.871, 7.736], [7.318, 8.254, 6.402], [9.779, 3.315, 22.638], [8.424, 10.318, 24.099], [3.173, 6.814, 24.108], [8.424, 6.814, 24.1], [9.792, 6.813, 22.631], [7.122, 5.062, 23.737], [9.791, 10.316, 22.63], [9.265, 6.742, 20.534], [7.521, 2.974, 19.045], [9.558, 10.227, 20.539], [1.877, 8.564, 23.738], [7.129, 8.565, 23.73], [1.636, 7.385, 19.556], [8.365, 1.578, 22.148], [5.974, 3.317, 24.166], [0.521, 3.383, 18.614], [8.507, 8.55, 19.987], [3.115, 5.057, 22.157], [10.051, 1.554, 18.561], [1.869, 1.566, 23.745], [1.737, 5.083, 18.031], [6.298, 7.751, 16.91], [4.011, 8.484, 18.25], [0.103, 11.187, 15.8], [6.426, 1.554, 17.984], [0.721, 3.315, 24.168], [5.644, 5.062, 22.353], [5.554, 7.053, 18.666], [3.153, 8.8, 16.517], [4.539, 6.815, 22.636], [0.396, 5.062, 22.355], [5.984, 6.82, 24.158], [4.568, 1.664, 18.426], [9.78, 5.107, 18.474], [3.128, 8.567, 22.154], [5.643, 1.569, 22.354], [4.527, 3.316, 22.645], [1.869, 3.06, 19.942], [3.394, 1.607, 20.004], [4.272, 10.334, 20.592], [5.985, 10.313, 24.16], [4.303, 6.962, 20.425], [5.654, 8.566, 22.342], [9.65, 3.365, 20.471], [7.122, 1.568, 23.737], [6.61, 0.579, 16.313], [4.539, 10.316, 22.638], [0.964, 10.874, 17.615], [3.165, 3.318, 24.126], [3.06, 8.765, 20.057], [8.366, 5.056, 22.149], [8.391, 4.949, 19.891], [0.732, 6.818, 24.162], [2.047, 10.43, 19.323], [3.173, 10.318, 24.11], [4.386, 3.291, 20.578], [0.395, 1.569, 22.354], [3.114, 1.578, 22.159], [3.195, 4.995, 16.5], [7.352, 10.804, 19.173], [1.871, 5.062, 23.744], [8.416, 3.317, 24.117], [1.64, 2.291, 17.348], [0.406, 8.565, 22.345], [4.362, 5.401, 18.054], [8.379, 8.567, 22.144], [8.685, 1.51, 20.036], [0.538, 6.901, 18.008], [6.667, 8.184, 19.794], [0.731, 10.312, 24.161], [2.709, 10.68, 16.464], [9.268, 7.896, 18.156], [7.134, 5.757, 18.578], [10.294, 6.22, 16.061], [2.375, 5.603, 12.989], [7.388, 5.04, 11.923], [6.535, 3.317, 15.187], [6.506, 9.249, 15.442], [3.124, 5.034, 19.93], [10.305, 9.249, 14.781], [1.465, 4.187, 15.558], [8.38, 6.848, 13.037], [2.73, 6.835, 15.929], [8.35, 8.192, 15.139], [4.438, 8.848, 14.981], [1.086, 8.714, 16.985], [3.896, 3.158, 15.35], [8.109, 6.624, 16.695], [1.77, 10.156, 13.835], [0.985, 6.943, 11.565], [3.908, 7.039, 13.828], [2.014, 1.823, 15.181]]}, "notes_on_the_results": {"known_limit": "Where our DFT code holds a lanthanide's 4f shell in the core, it uses pslibrary's PAW files with an added f projector. That projector was set by agreement with VASP, so a repeat in VASP isn't wholly independent. "}, "run_times": ["melt and quench of 2 cells with the learned potential PET-MAD, 64 runs (164 atoms): 3,252 to 5,712 s each on 4 vCPUs (AMD EPYC, Intel Xeon).", "r²SCAN relaxation in VASP, 128 runs (164 atoms): 1,380 to 11,804 s each on 16 vCPUs (AMD EPYC, Intel Xeon).", "HSE06 single point in VASP, 4 runs (164 atoms): 1,364 to 2,276 s each on 16 vCPUs (AMD EPYC)."]}